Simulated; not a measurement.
{"formula": "Cs2KCo(CN)6", "space_group": "P2_1/c", "property": "orbital make-up of the electronic states", "method": {"name": "r²SCAN, with Löwdin's projections of the states", "program": "our DFT code", "known_error": "In our tests on 61 crystals, our DFT code and VASP agreed within 0.05 eV on a centre and 1 point on a share nine times in ten, but another choice of orbitals often changes a share by 10 to 60% of itself, and typically moves a centre by 0.1 eV, or by 0.3 for an early metal's d and 0.7 for a metal's p."}, "notes": ["Our DFT code projects the states on free atoms' orbitals, made orthogonal by Löwdin's method, and our own script averages over energy, so counts and shares are approximate.", "A shell's centre is the mean energy of the middle 80% of its filled states, over all its element's atoms, and its marks are the means around their 10% and 90% points. Its count includes its share of the bonds, so a formally empty shell has one too.", "What a shell has below the lowest energy that is counted, as in the 2s bands of N, O and F, is left out, so its count can be short.", "Energies are from the valence-band top, and states are counted down to −12 eV, or −17 for Cs 5p and K 3p. A shell may have gaps between its marks, so its centre is a mean and needn't be a level. Weight in a distant band can pull a mark far out, and the centre too.", "The shares of the highest filled and the lowest empty state are means over any states that are degenerate with them. Those within 0.3 eV can differ, since a flatter band nearby can outweigh that state.", "The empty d shell of Cs isn't projected on, so the other atoms' shares take in part of that weight.", "These states are calculated without spin–orbit coupling, which would split Cs 5p.", "The remaining notes are on the crystal's structure and ground state.", "The gap in r²SCAN is typically 20 to 30% too narrow, by our tests.", "r²SCAN puts the magnetic metals Cr, Fe and Co too low in energy beside many of their compounds, so this crystal's energy above the hull may be too high."], "caution": "Some of these results are doubtful; see the notes after them.", "values": {"filled_shells": {"Cs 5p": {"electrons_per_atom": 6.0, "centre_eV": -6.04, "lower_mark_eV": -6.1, "upper_mark_eV": -5.5}, "K 3p": {"electrons_per_atom": 6.0, "centre_eV": -10.52, "lower_mark_eV": -10.6, "upper_mark_eV": -10.5}, "Co 3d": {"electrons_per_atom": 7.6, "centre_eV": -1.47, "lower_mark_eV": -4.9, "upper_mark_eV": 0.0}, "C 2p": {"electrons_per_atom": 2.5, "centre_eV": -2.67, "lower_mark_eV": -5.7, "upper_mark_eV": -1.1}, "N 2p": {"electrons_per_atom": 3.7, "centre_eV": -1.86, "lower_mark_eV": -3.7, "upper_mark_eV": -0.6}}, "shares_within_0.3_eV_of_the_valence_band_top_percent": {"Co 3d": 69, "N 2p": 27, "C 2p": 3, "the rest": 1}, "shares_within_0.3_eV_of_the_conduction_band_bottom_percent": {"Co 3d": 44, "C 2p": 12, "N 2p": 4, "the rest": 40}, "shares_of_the_highest_filled_state_percent": {"Co 3d": 69, "N 2p": 27, "C 2p": 3, "the rest": 1}, "shares_of_the_lowest_empty_state_percent": {"Co 3d": 45, "C 2p": 12, "N 2p": 3, "the rest": 41}}, "structure": {"cell": {"a": 7.655, "b": 8.116, "c": 13.365, "beta": 124.32}, "sites": [["Cs", "4e", 0.2251, 0.0698, 0.7482], ["K", "2a", 0, 0, 0], ["Co", "2d", 0.5, 0, 0.5], ["C", "4e", 0.2693, 0.1263, 0.4686], ["C", "4e", 0.3362, 0.6918, 0.9597], ["C", "4e", 0.4099, 0.0225, 0.3382], ["N", "4e", 0.1236, 0.2035, 0.4469], ["N", "4e", 0.2325, 0.6903, 0.4335], ["N", "4e", 0.355, 0.0398, 0.2381]], "relaxed_in": "r²SCAN", "starting_structure": "a calculated one from the Materials Project"}, "ground_state": {"method": "r²SCAN", "program": "our DFT code", "energy_above_hull_meV_per_atom": 25, "magnetic_order": "none"}, "notes_on_the_results": {"notes": ["The highest energy at which Cs 5p holds most of the states is −5.93 eV, and the next band begins 0.90 eV above that. The highest energy at which K 3p holds most of the states is −10.48 eV, and the next band begins 2.65 eV above that.", "The rest of the states lies in shells that aren't named, such as most elements' outer s, or in no orbital, as between the atoms. At the conduction-band bottom it is so large that the named shells are a poor description. Most metals' empty p shells aren't projected on, so their neighbours' counts and shares take in part of that weight."]}, "run_times": {"this_property": ["Our DFT code, r²SCAN single point with density of states (32 atoms, 36 k-points, 280-point k-mesh for the density of states): 75 s on 16 vCPUs (AMD EPYC)."]}}